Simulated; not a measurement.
{"formula": "Ba3Cu2Ga3", "space_group": "C2/m", "property": "plasma frequency and Fermi velocity", "method": {"name": "r²SCAN", "program": "The DFT code and BoltzTraP2 26.3.1", "known_error": "In our tests on 28 metals, its plasma frequencies missed the measured ones by 13% in the median and were mostly too high, most of all in the magnets Fe and FeSn, at 1.7 and 2.6 times the measured."}, "notes": ["BoltzTraP2 interpolated the bands from 2018 irreducible k-points. The sums over the Fermi surface are at 300 K, without spin–orbit coupling. The plasma frequency is Drude's, unscreened. All electrons are taken to have one mean free path λ, which isn't calculated. Correlations that make electrons heavier are left out."], "values": {"plasma_frequency_eV": 3.0, "rms_fermi_velocity_1e5_m_per_s": 3.87, "resistivity_times_mean_free_path_1e-16_ohm_m2": 22.8, "lowest_plasma_frequency_eV": 2.23, "highest_plasma_frequency_eV": 3.71, "resistivity_times_mean_free_path_along_best_axis_1e-16_ohm_m2": 15.8, "resistivity_times_mean_free_path_along_worst_axis_1e-16_ohm_m2": 37.5}, "structure": {"cell": {"a": 18.286, "b": 4.275, "c": 5.908, "beta": 98.18}, "sites": [["Ba", "2a", 0, 0, 0], ["Ba", "4i", 0.1503, 0, 0.5477], ["Cu", "4i", 0.2206, 0, 0.062], ["Ga", "2d", 0, 0.5, 0.5], ["Ga", "4i", 0.3431, 0, 0.9375]], "relaxed_in": "r²SCAN", "starting_structure": "a calculated one from the Alexandria database"}, "ground_state": {"method": "r²SCAN", "program": "dft", "energy_above_hull_meV_per_atom": 66, "magnetic_order": "none"}, "notes_on_the_results": {"notes": ["The plasma frequency is 3.71 eV along b, 2.88 at 4° from a and 2.23 at 4° from the normal to the ab plane, with a root mean square of 3.00. On their own k-mesh, these sums have 0.66 states per eV and atom at the Fermi level.", "The resistivity times λ is 15.8 × 10⁻¹⁶ Ω m² along b, 23.9 along a and 37.5 normal to the ab plane, with a harmonic mean of 22.8."]}, "run_times": {"this_property": ["r²SCAN single point with band energies, 8 runs (8 atoms, 216 k-points): from 10 s (bands at 104 k-points) to 25 s (bands at 1,009 k-points) on 16 vCPUs (AMD EPYC), summing to 2.3 min.", "BoltzTraP2, band interpolation and Boltzmann transport, 4 runs (8 atoms, 6 bands): from 3 s (104 irreducible k-points) to 19 s (2,018 irreducible k-points) on 4 vCPUs (AMD EPYC), summing to 30 s.", "Together these used 38 vCPU-minutes."]}}